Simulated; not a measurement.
{"material": "I4₁md TaP(101) on Pmmn Ag₃Sn(100)", "family": "joints between two conductors", "design": {"substrate": "Ag3Sn", "film": "TaP", "fit": 1}, "method": "One abrupt interface between two stoichiometric slabs in vacuum, at 0 K, with the film strained to the substrate. Indices are on the axes of each space group's standard setting. Each crystal was relaxed beforehand in r²SCAN+rVV10 in VASP. The learned potential PET-MAD ranked its faces and endings, and with D3 chose the arrangement, and but for magnetic metals and some other magnets set the film's thinning and inner displacements and each slab's far face, which DFT holds as they are. r²SCAN+rVV10 in our DFT code (PAW, 480 eV, dipole correction) relaxed up to 6 Å on each side of the interface, and the same atoms of each slab alone, for up to three pairs of endings. The values are those of the pair with the highest work of separation less the cost of its two cuts, which is the potential's less what the bare slabs gain in DFT.", "check_against_measurements": {"summary": "The works were compared with published values for 30 pairs. The 6 pairs of solid elements, whose values rest on estimated surface energies, were 0.27 J/m² off (root mean square), but the 24 of a metal on a carbide, nitride or boride, mostly measured as liquid drops and then raised by 28% (the median by which the solid metals' calculated surface energies exceed their liquids' measured surface tensions), were 1.3 J/m² too high on average, and their differences hardly beat predicting none (1.15 against 1.26 J/m²). The work functions of 41 faces, nearly all of elements, were 0.31 eV off, and 0.11 eV too low on average. Works between other compounds, and the distance, are unchecked. About a fifth of the library was added after this comparison: most of its magnets, ordered alloys and semimetals, every crystal of over 24 atoms, and those with Pr, Nd or a noble gas.", "properties": {"work of separation": {"bar": "missed, with an error in a change of 1.18 J/m², against a bar of 0.45 and 1.44 for predicting no change", "least_change_taken_as_resolved": "1.45 J/m²"}, "contact potential": {"bar": "missed, with an error in a change of 0.41 eV, against a bar of 0.30 and 0.82 for predicting no change", "least_change_taken_as_resolved": "0.45 eV"}}}, "warnings": ["Nothing tests how far the two crystals would react in time, or whether this interface could be grown. Other faces, endings or oxygen contents can give very different values."], "caution": "Some of these results are doubtful; see the notes after them.", "substrate": {"formula": "Ag3Sn", "space_group": "Pmmn", "lattice_lengths_A": [4.764, 6.022, 5.165], "face": "(100)", "cells_in_the_ending": 1, "outer_planes_before_relaxing": "Ag₃Sn, Ag₃Sn at 2.4 Å", "on_the_relaxed_bare_face": "each element's outermost atom lies at a depth of 0.0 Å for Sn and 0.1 Å for Ag", "bare_work_function_eV": 4.56}, "film": {"formula": "TaP", "space_group": "I4_1md", "lattice_lengths_A": [3.318, 3.318, 11.35], "face": "(101)", "cells_in_the_ending": 1, "outer_planes_before_relaxing": "P, Ta at 0.5 Å, Ta at 1.3 Å, P at 2.4 Å", "on_the_relaxed_bare_face": "each element's outermost atom lies at a depth of 0.0 Å for P and 0.7 Å for Ta", "note": "The lattice lengths are the unstrained crystal's, and the bare levels the strained film's.", "bare_work_function_eV": 4.72}, "fit": "3 cells of TaP(101) on 2 of Ag₃Sn(100), with [13-1] along [01-1], in 62.2 Å² and 88 atoms; the film is strained by +3.8% and +1.8% in the plane and −1.8% along its normal", "values": {"work_of_separation_J_per_m2": 2.04, "shortest_distance_across_A": 2.43, "contact_potential_eV": 0.17}, "standard_errors": {}, "definitions": {"work_of_separation_J_per_m2": "The energy to part the interface into two relaxed slabs, with the film still strained.", "shortest_distance_across_A": "The shortest distance between an atom of the substrate and one of the film.", "contact_potential_eV": "The film's work function less the substrate's, on the bare faces that join."}, "search": ["the learned potential PET-MAD, with D3's dispersion, relaxed 32 placings of 2 pairs of endings, and has a work of separation of 2.33 J/m² for this one", "Ag₃Sn ends, before relaxing and in one cell of its face, in Ag₃Sn, Ag₃Sn at 2.4 Å", "TaP ends, before relaxing and in one cell of its face, in P, Ta at 0.5 Å, Ta at 1.3 Å, P at 2.4 Å"], "other_endings": ["in the same DFT with TaP ending in P, P at 0.8 Å, Ta at 1.3 Å, Ta at 2.1 Å, which ranks 0.43 J/m² behind: contact potential +1.03 eV and work of separation 1.80 J/m², with a bare work function of 5.58 eV for TaP and P–Ag nearest across (its joined cell's furthest atom, of Sn, moved 0.41 Å)"], "bonding": "shortest distance across 2.43 Å (P–Ag, the film's atom first); contacts within 1.17 times their covalent radii and 0.7 Å of both atoms' shortest: P–Ag 11.3 per nm² at 2.43–2.85 Å, Ta–Sn 6.4 per nm² at 2.79–3.33 Å, Ta–Ag 8.0 per nm² at 2.90–3.20 Å", "structure": {"cell_A": [[5.165, 6.022, 0.0], [-5.165, 6.022, 0.0], [0.0, 0.0, 38.4]], "symbols": "Ag Ag Ag Sn Ag Ag Ag Sn Ag Ag Ag Sn Ag Ag Ag Sn Ag Ag Ag Sn Ag Ag Ag Sn Ag Ag Ag Sn Ag Ag Ag Sn Ag Ag Ag Sn Ag Ag Ag Sn P Ta Ta P P Ta Ta P P Ta Ta P P Ta Ta P P Ta Ta P P Ta Ta P P Ta Ta P P Ta Ta P P Ta Ta P P Ta Ta P P Ta Ta P P Ta Ta P", "substrate_atoms": 40, "positions_from_the_learned_potential_A": [[0.9, 3.01, 7.78], [3.45, 4.54, 7.79], [-1.72, 7.51, 7.79], [-4.27, 6.02, 7.54], [-0.85, 6.02, 10.14], [1.71, 4.56, 10.13], [-3.45, 7.48, 10.13], [-0.89, 9.03, 10.15], [0.89, 3.01, 12.54], [3.42, 4.52, 12.54], [-1.74, 7.53, 12.54], [-4.3, 6.02, 12.54], [-0.84, 6.09, 14.96], [1.63, 4.57, 14.92], [-3.41, 7.42, 15.09], [-1.03, 9.03, 14.85], [0.9, 2.98, 17.24], [3.24, 4.52, 17.2], [-1.64, 7.17, 17.61], [-4.12, 6.01, 17.62], [0.9, 9.03, 7.78], [-1.72, 4.54, 7.79], [3.45, 7.51, 7.79], [0.9, 6.02, 7.54], [4.31, 6.02, 10.14], [-3.46, 4.56, 10.13], [1.71, 7.48, 10.13], [-0.89, 3.01, 10.15], [0.89, 9.03, 12.54], [-1.74, 4.52, 12.54], [3.42, 7.53, 12.54], [0.87, 6.02, 12.54], [4.3, 6.0, 14.98], [-3.43, 4.55, 14.83], [1.8, 7.52, 15.06], [-0.83, 2.94, 14.85], [0.63, 9.26, 17.0], [-1.69, 4.32, 17.06], [3.71, 7.27, 17.54], [1.03, 6.48, 17.65], [1.13, 8.65, 30.86], [-0.59, 4.68, 29.65], [-0.59, 8.12, 29.06], [1.13, 6.21, 28.63], [1.13, 9.42, 27.65], [-0.59, 5.77, 26.71], [-0.59, 8.97, 25.88], [1.13, 7.14, 25.41], [1.13, 10.38, 24.61], [-0.59, 6.71, 23.58], [-0.59, 9.92, 22.77], [1.14, 8.08, 22.3], [-0.58, 5.31, 21.5], [-0.59, 7.61, 20.48], [1.15, 4.72, 19.79], [1.15, 9.03, 19.37], [-0.6, 2.63, 30.86], [2.85, 4.68, 29.65], [2.85, 8.12, 29.06], [4.58, 6.21, 28.63], [-0.59, 3.4, 27.65], [2.85, 5.77, 26.71], [-2.31, 2.95, 25.88], [-0.59, 1.12, 25.41], [-0.59, 4.36, 24.61], [2.86, 6.7, 23.58], [-2.31, 3.91, 22.77], [-0.58, 2.06, 22.27], [2.87, 5.31, 21.49], [2.86, 7.62, 20.49], [-0.54, 10.83, 19.77], [-0.69, 3.07, 19.26], [-2.32, 8.65, 30.86], [1.13, 10.7, 29.65], [1.13, 2.1, 29.06], [-2.31, 6.21, 28.63], [2.85, 3.4, 27.65], [-4.03, 5.77, 26.71], [1.13, 2.95, 25.88], [-2.31, 7.14, 25.41], [2.85, 4.36, 24.61], [-4.04, 6.71, 23.59], [1.13, 3.9, 22.76], [-2.32, 8.07, 22.26], [-4.05, 5.33, 21.53], [1.13, 1.6, 20.42], [-2.35, 4.86, 19.81], [-2.25, 9.04, 19.27]], "relaxed_positions_A": [[0.9, 3.01, 7.78], [3.45, 4.54, 7.79], [-1.72, 7.51, 7.79], [-4.27, 6.02, 7.54], [-0.85, 6.02, 10.14], [1.71, 4.56, 10.13], [-3.45, 7.48, 10.13], [-0.89, 9.03, 10.15], [0.89, 3.01, 12.54], [3.42, 4.52, 12.54], [-1.74, 7.53, 12.54], [-4.3, 6.02, 12.54], [-0.83, 6.06, 14.97], [1.71, 4.54, 14.92], [-3.38, 7.43, 15.05], [-0.93, 9.01, 14.87], [0.95, 2.95, 17.26], [3.31, 4.57, 17.24], [-1.75, 7.2, 17.65], [-4.24, 5.99, 17.67], [0.9, 9.03, 7.78], [-1.72, 4.54, 7.79], [3.45, 7.51, 7.79], [0.9, 6.02, 7.54], [4.31, 6.02, 10.14], [-3.46, 4.56, 10.13], [1.71, 7.48, 10.13], [-0.89, 3.01, 10.15], [0.89, 9.03, 12.54], [-1.74, 4.52, 12.54], [3.42, 7.53, 12.54], [0.87, 6.02, 12.54], [4.32, 6.01, 14.98], [-3.41, 4.53, 14.84], [1.82, 7.46, 15.02], [-0.79, 2.96, 14.89], [0.76, 9.16, 17.05], [-1.7, 4.4, 17.1], [3.57, 7.4, 17.48], [0.91, 6.42, 17.68], [1.13, 8.67, 30.97], [-0.59, 4.7, 29.76], [-0.59, 8.14, 29.17], [1.13, 6.23, 28.74], [1.13, 9.44, 27.76], [-0.59, 5.79, 26.82], [-0.59, 8.99, 25.98], [1.13, 7.16, 25.52], [1.13, 10.4, 24.71], [-0.59, 6.7, 23.67], [-0.59, 9.94, 22.88], [1.13, 8.09, 22.4], [-0.58, 5.31, 21.57], [-0.6, 7.62, 20.59], [1.16, 4.73, 19.88], [1.14, 9.01, 19.45], [-0.6, 2.65, 30.97], [2.85, 4.7, 29.76], [2.85, 8.14, 29.17], [4.58, 6.23, 28.74], [-0.59, 3.42, 27.76], [2.85, 5.79, 26.82], [-2.31, 2.97, 25.98], [-0.59, 1.14, 25.52], [-0.59, 4.38, 24.71], [2.86, 6.7, 23.68], [-2.31, 3.92, 22.88], [-0.58, 2.08, 22.38], [2.86, 5.32, 21.58], [2.87, 7.63, 20.59], [-0.54, 10.8, 19.89], [-0.67, 3.06, 19.3], [-2.32, 8.67, 30.97], [1.13, 10.72, 29.76], [1.13, 2.12, 29.17], [-2.31, 6.23, 28.74], [2.85, 3.42, 27.76], [-4.03, 5.79, 26.82], [1.13, 2.97, 25.98], [-2.31, 7.16, 25.52], [2.85, 4.38, 24.71], [-4.03, 6.71, 23.69], [1.13, 3.92, 22.88], [-2.32, 8.09, 22.38], [-4.04, 5.35, 21.61], [1.12, 1.63, 20.55], [-2.36, 4.83, 19.88], [-2.26, 9.06, 19.33]], "largest_force_eV_per_A": 0.04}, "notes_on_the_results": {"warnings": ["TaP has few states at its Fermi level, which its faces, strain or doping can therefore move, and it's calculated without spin–orbit coupling."]}, "run_times": ["structure search with the learned potential PET-MAD and D3 (88 atoms): 208 s on 16 vCPUs (AMD EPYC).", "r²SCAN+rVV10 relaxation of a slab in our DFT code, 5 runs (40 to 88 atoms): 27 to 155 s each on 16 vCPUs (AMD EPYC, Intel Xeon).", "r²SCAN+rVV10 single point of a slab in our DFT code, 2 runs (88 atoms): 265 to 360 s each on 60 vCPUs (Intel Xeon).", "r²SCAN+rVV10 single point of a slab in our DFT code, 3 runs (40 to 48 atoms): 108 to 158 s each on 16 vCPUs (AMD EPYC, Intel Xeon)."]}